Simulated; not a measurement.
{"formula": "HgGa2S4", "space_group": "I-4", "property": "Seebeck coefficient against doping and temperature", "of": {"carriers": "electrons"}, "method": {"name": "Boltzmann equation at a constant relaxation time, on HSE06's bands with spin–orbit coupling, as our own script fitted them to its levels and r²SCAN's", "program": "The DFT code and BoltzTraP2 26.3.1", "known_error": "In our only tests with gaps over 1 eV in r²SCAN, on three oxides and TiCoSb, whose gaps reach 2.2 eV, it fell short of all 14 measured coefficients, typically by a third."}, "notes": ["BoltzTraP2 interpolated the bands from 277 k-points that symmetry leaves distinct, and misses further points near the edges by about 1 meV.", "Each mass is that of one parabolic band with as many electrons and the same conductivity or Seebeck coefficient.", "The values without an axis are for grains of all orientations side by side.", "While one sign of carrier conducts, the coefficient depends on how the relaxation time changes with energy, and not on its length. The second set of values has scattering in proportion to the density of states, which in doped crystals missed measurements by more, nearly always falling short, and sometimes had the wrong sign.", "Doping only moves the Fermi level in the static crystal's bands, which is crude at 10²¹ per cm³. Phonon drag and polarons are left out, and whether the crystal can be so doped or so heated isn't calculated.", "The remaining notes are on the crystal's structure and ground state.", "The gap in r²SCAN is typically 20 to 30% too narrow, by our tests."], "caution": "Some of these results are doubtful; see the notes after them.", "values": {"net_doping_per_cm3": [1e+18, 1e+19, 1e+20, 1e+21], "seebeck_coefficient_microvolt_per_K": {"300 K": [-301, -126, -34, null], "600 K": [-392, -203, -67, null], "900 K": [-448, -255, -100, null]}, "seebeck_coefficient_with_scattering_by_density_of_states_microvolt_per_K": {"300 K": [-251, -88, -14, null], "600 K": [-338, -154, -31, null], "900 K": [-390, -199, -48, null]}, "seebeck_coefficient_by_axis_microvolt_per_K": {"a": {"300 K": [-301, -126, -34, null], "600 K": [-392, -203, -67, null], "900 K": [-448, -255, -100, null]}, "c": {"300 K": [-301, -126, -34, null], "600 K": [-392, -203, -67, null], "900 K": [-448, -255, -99, null]}}, "conductivity_over_relaxation_time_1e18_per_ohm_m_s": {"300 K": [0.12, 1.2, 9.9, null], "600 K": [0.12, 1.1, 9.7, null], "900 K": [0.11, 1.1, 9.3, null]}, "conductivity_over_relaxation_time_by_axis_1e18_per_ohm_m_s": {"a": {"300 K": [0.14, 1.3, 11, null], "600 K": [0.13, 1.3, 11, null], "900 K": [0.12, 1.2, 10, null]}, "c": {"300 K": [0.098, 0.95, 7.8, null], "600 K": [0.092, 0.9, 7.7, null], "900 K": [0.087, 0.85, 7.4, null]}}, "fermi_level_above_the_conduction_band_bottom_eV": {"300 K": [-0.02, 0.07, 0.31, null], "600 K": [-0.1, 0.03, 0.3, null], "900 K": [-0.21, -0.02, 0.28, null]}, "conductivity_mass_in_electron_masses": {"300 K": [0.23, 0.24, 0.29, null], "600 K": [0.24, 0.25, 0.29, null], "900 K": [0.26, 0.26, 0.3, null]}, "seebeck_mass_in_electron_masses": {"300 K": [0.22, 0.22, 0.24, null], "600 K": [0.23, 0.23, 0.25, null], "900 K": [0.23, 0.24, 0.26, null]}, "highest_power_factor_over_relaxation_time_1e10_W_per_m_K2_s": {"300 K": 1.9, "600 K": 5.3, "900 K": 10}, "doping_at_that_power_factor_per_cm3": {"300 K": 9e+18, "600 K": 3e+19, "900 K": 3e+20}, "seebeck_coefficient_at_that_power_factor_microvolt_per_K": {"300 K": -131, "600 K": -135, "900 K": -71}, "with_a_coefficient_of_at_least_100_microvolt_per_K": {"highest_power_factor_over_relaxation_time_1e10_W_per_m_K2_s": {"900 K": 9.5}, "doping_at_that_power_factor_per_cm3": {"900 K": 5e+19}, "seebeck_coefficient_at_that_power_factor_microvolt_per_K": {"900 K": -133}}, "gap_of_these_bands_eV": 2.63}, "structure": {"cell": {"a": 5.588, "c": 10.26}, "sites": [["Hg", "2a", 0, 0, 0], ["Ga", "2b", 0, 0, 0.5], ["Ga", "2c", 0, 0.5, 0.25], ["S", "8g", 0.2306, 0.2269, 0.6365]], "relaxed_in": "r²SCAN", "starting_structure": "a measured one from the Crystallography Open Database"}, "ground_state": {"method": "r²SCAN", "program": "dft", "energy_above_hull_meV_per_atom": 0, "magnetic_order": "none"}, "notes_on_the_results": {"notes": ["The bands are r²SCAN's, corrected by a fit to HSE06's own levels at 55 k-points. Near the edges the fit misses a point that is left out of it by about 2 meV, on average.", "The bands have a gap of 2.63 eV, against a gap of 2.04 eV in r²SCAN with spin–orbit coupling.", "Within 0.3 eV of their bottom, the conduction bands have minima at Γ (one valley).", "A null Seebeck coefficient at one doping is where the Fermi level would lie over 0.5 eV beyond the gap, which wasn't calculated.", "The highest power factor is sought among the dopings of 10¹⁷ to 10²¹ per cm³ that give the coefficient the carriers' own sign, and leave the Fermi level within 0.5 eV of the gap. At 900 K it is still rising at one of those limits. At 900 K its coefficient is under 100 μV/K in size, so the carriers' own conduction of heat would leave a poor thermoelectric.", "The remaining notes are on the crystal's structure and ground state.", "Learned potentials relaxed some other structures of this formula and put them higher, and DFT didn't calculate them, so one may still be lower."]}, "run_times": {"this_property": ["r²SCAN+SOC single point with band energies, 3 runs (7 atoms, 4×4×4 k-mesh): from 9 s (bands at 39 k-points) to 23 s (bands at 138 k-points) on 16 vCPUs (AMD EPYC), summing to 53 s.", "r²SCAN+SOC single point with band energies, 3 runs (7 atoms, 4×4×4 k-mesh): from 12 s (bands at 3 k-points) to 14 s (bands at 8 k-points) on 4 vCPUs (AMD EPYC), summing to 39 s.", "Gaussian-process model of a hybrid's correction to the bands, 3 runs: 2 to 3 s each on 4 vCPUs (AMD EPYC), summing to 8 s.", "HSE06+SOC single point with band energies, 2 runs (7 atoms, 32 k-points, light settings): 70 s (bands at 20 k-points) and 93 s (bands at 27 k-points) on 16 vCPUs (AMD EPYC).", "BoltzTraP2, band interpolation and Boltzmann transport (7 atoms, 12 bands, 277 irreducible k-points): 21 s on 4 vCPUs (AMD EPYC).", "BoltzTraP2, band interpolation and search for valleys (7 atoms, 12 bands, 277 irreducible k-points): 17 s on 4 vCPUs (AMD EPYC).", "Together these used 63 vCPU-minutes."]}}